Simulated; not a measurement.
{"formula": "AgAlMo2O8", "space_group": "C2/c", "property": "relaxed structure and formation energy", "method": {"name": "r²SCAN", "program": "dft", "known_error": "On oxides and halides in our tests, it missed measured formation enthalpies by 0.07 eV per atom and volumes by 1% on average. Its competing phases and elements may have used any of our builds. Put on one zero, their energies agreed within 0.13 meV per atom in nine of ten, but about one magnetic run in fifty ended in another state."}, "notes": ["A learned potential took the relaxation's first steps, and DFT finished it. No distortion of lower symmetry was looked for, except any that an order of spins or orbitals brings, so the crystal may be unstable against one.", "The hull is built from a list of measured and predicted phases of these elements, in the same method. Most of those were relaxed by a learned potential and then loosely by DFT, which in a few left the potential's cell as it was.", "In our tests the cohesive energies of 22 transition metals missed by 0.4 eV per atom on average, and a compound carries its elements' errors in proportion.", "A label such as O1 counts that element's sites, in the structure's order.", "Through its 6 O, Ag shares edges with 2 Al, and corners with 6 Mo. Through its 6 O, Al shares edges with 2 Ag, and corners with 6 Mo. Through its 4 O, Mo shares corners with 3 Ag and 3 Al.", "The formation energy is relative to fcc Ag, fcc Al, bcc Mo and O₂ molecules.", "Our list of phases has no other structure of this formula, so none was compared.", "r²SCAN puts Cu's and Ag's filled d levels too high, so such a compound's gap is typically 0.8 to 1.5 eV too narrow, and can close."], "values": {"formation_energy_eV_per_atom": -2.126, "energy_above_hull_meV_per_atom": 1, "cohesive_energy_eV_per_atom": 5.5, "band_gap_eV": 3.14, "gap_is_direct": false, "least_direct_gap_eV": 3.17, "density_g_per_cm3": 4.45, "volume_Å3_per_atom": 14.14, "magnetic_order": "none", "dimensions_of_bonding": 3, "is_polar": false, "nearest_neighbours_Å": {"Mo–O": 1.72, "Al–O": 1.88, "Ag–O": 2.35}, "neighbours": {"Ag": "6 O (2 at 2.35, 2 at 2.43 and 2 at 2.83 Å) [4 more O at 3.26 to 3.27 Å]", "Al": "6 O (2 at 1.88 and 4 at 1.90 Å) [AlO₆ octahedron]", "Mo": "4 O at 1.72 to 1.81 Å [MoO₄ tetrahedron]", "O1": "1 Mo at 1.81 Å, 1 Al at 1.90 Å (Mo–O–Al 127°) and 1 Ag at 2.35 Å", "O2": "1 Mo at 1.76 Å and 1 Al at 1.90 Å (Mo–O–Al 159°)", "O3": "1 Mo at 1.79 Å, 1 Al at 1.88 Å (Mo–O–Al 147°) and 1 Ag at 2.83 Å", "O4": "1 Mo at 1.72 Å and 1 Ag at 2.43 Å (Mo–O–Ag 111°)"}, "shortest_distances_of_other_pairs_Å": {"Al–Mo": 3.32, "Ag–Al": 3.42, "Ag–Mo": 3.45}, "lowest_mixture_of_other_formulas": [{"formula": "Al2Mo3O12", "space_group": "Pbcn", "share_of_atoms": 0.567, "formation_energy_eV_per_atom": -2.462, "structure_is_from": "the Materials Project"}, {"formula": "Ag2Mo2O7", "space_group": "P2_1/c", "share_of_atoms": 0.367, "formation_energy_eV_per_atom": -1.599, "structure_is_from": "the Materials Project"}, {"formula": "AgAlO2", "space_group": "P6_3/mmc", "share_of_atoms": 0.067, "formation_energy_eV_per_atom": -2.182, "structure_is_from": "the Materials Project"}], "energy_above_that_mixture_meV_per_atom": 1}, "structure": {"cell": {"a": 9.641, "b": 5.172, "c": 13.609, "beta": 90.34}, "sites": [["Ag", "4e", 0, 0.0703, 0.25], ["Al", "4a", 0, 0, 0], ["Mo", "8f", 0.1732, 0.4637, 0.885], ["O", "8f", 0.0675, 0.1753, 0.8871], ["O", "8f", 0.0983, 0.3022, 0.4622], ["O", "8f", 0.1541, 0.107, 0.0743], ["O", "8f", 0.1736, 0.4079, 0.2681]], "relaxed_in": "r²SCAN", "before_relaxation": {"source": "a guess, made by putting other elements into another crystal's structure, and relaxing or resizing it with learned potentials", "space_group": "C2/c", "cell": {"a": 9.636, "b": 5.195, "c": 13.676, "beta": 90.4}, "sites": [["Ag", "4e", 0, 0.0638, 0.25], ["Al", "4a", 0, 0, 0], ["Mo", "8f", 0.173, 0.4654, 0.8854], ["O", "8f", 0.0672, 0.1786, 0.8881], ["O", "8f", 0.0989, 0.2989, 0.4614], ["O", "8f", 0.154, 0.1059, 0.0747], ["O", "8f", 0.174, 0.4107, 0.2685]]}}, "notes_on_the_results": {"notes": ["The relaxed crystal is itself among the listed phases, one built by analogy with a form of NaAlMo₂O₈.", "No moments survive from a start with parallel spins.", "The band gap is indirect, from a point near k = (1, 0.28, 0) to a point near k = (0.84, 0, 0.18). The least direct gap lies at the zone-boundary point k = (0.5, 0.5, −0.5). Here k is in the reciprocal axes of the conventional cell."]}, "run_times": {"relaxation_and_ground_state": ["The learned potential PET-MAD, first guess at the structure, which DFT may not use (24 atoms): 15 s on 4 vCPUs (AMD EPYC).", "r²SCAN single point (24 atoms, 30 k-points, spin-polarised): 23 s on 4 vCPUs (AMD EPYC).", "r²SCAN single point (24 atoms, 120 k-points): 10 s on 16 vCPUs (AMD EPYC).", "r²SCAN relaxation (24 atoms, 30 k-points, 6 steps): 14 s on 16 vCPUs (AMD EPYC).", "r²SCAN single point with band energies, 2 runs (24 atoms, 30 k-points): 11 s (bands at 61 k-points) and 13 s (bands at 78 k-points) on 16 vCPUs (AMD EPYC).", "r²SCAN single point with band energies (24 atoms, 30 k-points, bands at 15 k-points): 17 s on 4 vCPUs (AMD EPYC).", "Together these used 16 vCPU-minutes."]}}